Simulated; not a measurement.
{"film": "W", "face": "W(110)", "precursor": "W(CH3)6", "co_reactants": ["O2", "CH3OH"], "about": "A calculated cycle of thermal atomic layer deposition (ALD), in growth on one face of the film itself, so it says nothing of nucleation on another material. Its values are calculated, and use a measurement only where they say so. The precursor and the process may never have been tried, and volatility wasn't calculated. * marks an adsorbed species, (g) a gas and (s) a solid. Formulas show which atoms are joined, and no multiple bonds.", "caveat": "In rev-vdW-DF2's tests of this slab with Cl, CO and an adatom, a finer k-mesh than the energies' moved an energy of adsorption by up to 0.04 eV (2.1%), a wider cell (where the site was the same) by 0.010 eV (0.5%), and more held layers by 0.02 eV (0.8%), where the percentages are of those energies' mean size.", "series": ["Thermal ALD on W(110) with O2 and then CH3OH, in which the metal's precursor changes", "Thermal ALD on W(110) from W(CH3)6, in which the co-reactant changes", "Thermal ALD from W(CH3)6 and O2 and then CH3OH, in which the film or its face changes"], "conditions": "W(CH3)6 at 10 Pa for 2 s, then O2 at 100 Pa for 10 s, then CH3OH at 100 Pa for 10 s, each followed by 5 s in vacuum.", "method": {"slab": "The slab was cut from the crystal at rev-vdW-DF2's lattice (a = 3.172 Å), and is 6.7 Å thick, with its lowest 50% of atoms held.", "dft": "Plane-wave PAW DFT in our DFT code. Each adsorbed fragment and each step was calculated alone on a slab about 11 to 14 Å wide. Learned potentials proposed poses and paths, and rev-vdW-DF2 gave the structures and the adsorbates' harmonic vibrations. r²SCAN+rVV10, optB88-vdW and RPBE are single points on those. optB88-vdW is close kin to rev-vdW-DF2, so their agreement shows little. RPBE has no dispersion, and can leave a molecule unbound on those structures, which acts as a false barrier to its landing, so its kinetics means little for bulky precursors.", "network": "The steps were listed by rule: the loss of each ligand, the scissions of small fragments, chosen transfers of H and of ligands, and the ways to volatile products. A step outside that list may be faster. A metal complex or silane that any of our cycles doses is taken only in the pose in which it lands, even where a step makes it on the face. Some have a form that is lower by 0.2 to about 2 eV, so such a step can be far too slow. No step here joins C* to C2*, which can matter. ", "rates": "Harmonic transition-state theory, on the adsorbates' own modes less a saddle's lowest, with those under 50 cm⁻¹ raised to that, and ideal gases with their full entropy. There's no tunnelling, and equivalent paths count once. Diffusion and a molecule's landing in its adsorbed state are assumed to have no barrier. An atom joins or leaves a solid, with no barrier, as a bare adatom. On a flat face a lone one usually lies well above the solid, so the last ligand may leave more easily at a real step or island. A metal atom can also do so with one of the face's O, as at a kink, and in a further run with one halogen. Either can give etching, which may or may not be real. Where DFT's layers of a compound film's own elements, or of Al or Zn, gather into islands, atoms also pass straight between those and the solids, which can speed etching as well as growth, though a step's values are a lone adatom's. Other atoms first have to leave theirs.", "simulation": "Our own mean-field rate equations, with 15 sites a nm² and nothing fitted to measurements, ran from the clean face for up to 100 cycles. Residues can go on building up for thousands, so even a growth that isn't marked as still changing may later fall, or stop. By-products never return, one with a metal, Si or B but no C or H leaves no faster than its vapour pressure in that functional allows (where it isn't also a reactant, and the calculated solids and 100 Pa of O2 can make it up; RPBE's is often many powers of ten above the others', and can give false etching), and the face keeps its structure. In a cycle, residues stay on top and block the face, and a solid that their chemical potentials favour is only noted. The precursor was also run by itself, on the steps that all its cycles on this face share, and once more with its metal's carbides, nitrides, oxides and phosphides free to grow and one atomic layer of the film within reach. Any carbon of its own can also become graphite, with no barrier, in a third such run, and in no other. In those three its own O, and its N except on a nitride, are crowded as its other fragments are. No other solid has a surface of its own, so the model can miss the growth of an oxide that ends a real window. The cycles ended sooner only where they repeated exactly, or were very slow to integrate. Any others are marked as still changing if their deposit varied by over 5% plus 0.005 atoms a nm² in the last 30, unless they swing. A swing's mean can depend on the time steps. Bare foreign adatoms that are under 1e-20 a site name no solid, unless the face also holds islands of them, or bare carbon chains.", "crowding": "A fragment's binding weakens as in DFT's layers of it, or of one with the same two or more atoms other than H, and steeply beyond the densest, which a small cell can make too sharp for a large ligand. Any other, and NH3, is raised by the layer's spreading pressure times its van der Waals footprint, and if it's volatile by at most its binding. Any attraction in DFT's layers is left out, unless single atoms gather into islands. A gas with a calculated vapour pressure counts as volatile above 1e-4 Pa, a sharp switch that can itself start or stop the growth. Only this cycle's own layers lend their curves, so another cycle on this face may crowd the same fragment differently. A molecule that may lie on top of the layer takes almost no room, so one that evaporates slowly can pile up past a layer. A metal complex's saddle is raised as its reactants are, and any other by the mean of its two sides. There are no hydrogen bonds between unlike species, so NH3 and H2O are hindered too much. In 5678 of our rev-vdW-DF2 calculations of a fragment or a saddle in a layer of another, made after this rule was chosen, the mean rise was 0.52 eV, and 0.80 eV by this rule, whose mean error was 0.50 eV (77% of the rises' mean size). 40% of those layers were of O, CO, Cl or F, and 75% on pure metals. A full layer can jam, since a step's products need their whole size in it, which can give a false lack of growth. Growth can be very sensitive to those sizes: making one residue 7% smaller cut one cycle's a hundredfold, and giving fragments that differ only in H their own sizes, in place of one, moved some onsets by over 200 K, in several functionals alike. The model also assumes that H crowds only H, that bare metal atoms crowd only each other, that a co-reactant's own O, N, halogen, Si, B, Al or Zn species crowd only each other (but for O beside a halide or oxide precursor), and that all the rest crowd each other. In DFT's layers those groups do crowd each other. The assumption stands in for a real layer's defects and for reactions on top of it, so the groups' amounts can add up to more than a real face holds. One further run has a single group."}, "checks_against_measurements": ["This model missed our pass mark against published processes (70% of each outcome right, and temperatures within 50 K, better than guessing their median and 75% in order). So did an earlier version, whose cases guided its changes. It ran at its own doses, on flat faces, and is fitted to no case, but wasn't built blind to any. Growth counted, self-limited or not, at any temperature that the paper tried, unless one foreign solid stayed favoured. The figures are rev-vdW-DF2's. Its new cases are too few for a pass. Of 6 processes that grew the metal, it grew it in 3, but all of those are just old cases with one more dose. In 6 that grew an oxide or a nitride, it grew no metal, but nothing else either. For 7 precursors, its temperatures of decomposition were a mean 219 K from the published ones (42% of the absolute temperature; +162 K with its sign), or 120 K (23%; +40 K) if their carbon can become graphite, against 85 K for guessing their median. Many of the published ones are only upper bounds, and one is disputed. On the old cases, which are no test of the changes, it grew the metal in 19 of the 24 that did (RPBE in 4, and rev-vdW-DF2 in 2 if every adsorbate crowds every other), and wrongly in 3 of the 11 that didn't. It was off by 78 K (16%; +58 K) in 18 lowest reported temperatures of growth, against 47 K for guessing, and by 267 K (50%; +255 K) in 8 of decomposition, or 126 K (24%; +37 K) with graphite, against 86 K. Temperatures outside 50 to 650 °C count as those ends, and without graphite 9 of the 15 precursors didn't decompose below 650 °C. Most of the processes that grew the metal burn the ligands of Ru, Rh or Ir, and none confirms the model's growth from a chloride, or of a silicide or an aluminide.", "The model also missed our pass mark on published processes for Co, Cu, Ni, Pt, W and four nitrides, with no silicide or aluminide among them. They were listed beforehand, but the model was then changed after runs on closely related cycles, and a few weren't calculated. In rev-vdW-DF2 it grew the metal in 13 of 15 that did (7 if every adsorbate crowds every other, and 4 in RPBE), though two of those were only a Cu precursor's own decomposition. The count stayed at 13 until more of nitrogen's steps were added, which made it 14, but that came after these results had been seen, so the gain is no test. It grew the metal in just 2 of 12 more that had been set aside as poorer tests. It grew a conducting nitride in 2 of 10 that did, and only from 450 °C. Of 28 that gave an oxide, another nitride or nothing, it wrongly grew the conductor in 11 (4 with that crowding), and nothing in 14. With O₂ or O₃ as the only co-reactant, all 12 processes of Co, Cu, Ni and W really gave oxides, but it gave the metal in 7. It was off by a mean 122 K (23% of the absolute temperature; +89 K with its sign) in 11 lowest reported temperatures of growth, most of all on the nitrides, against 79 K for guessing their median. In 11 temperatures of decomposition, many only bounds and none on Cu or Ni, it was off by 264 K (51%; +264 K), or 135 K (26%; +84 K) with graphite, against 66 K. Those figures count as 650 °C the 2 that didn't grow below that, and the 7 that didn't decompose (1 with graphite).", "Against the tabulated enthalpies of 26 whole reactions of 12 precursors (halides, carbonyls and RuO₄), for each molecule of precursor, the mean absolute error was 1.57 eV (47% of the mean size) in rev-vdW-DF2, 1.59 (47%) in r²SCAN+rVV10, 1.94 (57%) in optB88-vdW and 1.76 (52%) in RPBE. Every one was too far uphill in every method, so the methods' spread doesn't show this error. VASP repeated three of them in all but RPBE, and was a further 0.05 to 0.36 eV uphill (2% to 13% of the error). In rev-vdW-DF2, 93 differences between them of over 0.3 eV (5.1 on average) were 15% off, and 95% had the right sign. So rev-vdW-DF2 missed our pass mark (0.5 eV and 15%). For 3 that burn two precursors' ligands, the mean absolute error was 5.53 eV (8.9% of the mean size) in rev-vdW-DF2, 4.46 (7.1%) in r²SCAN+rVV10, 5.67 (9.1%) in optB88-vdW and 4.88 (7.8%) in RPBE. So rev-vdW-DF2 missed our pass mark (the same).", "Against 15 barriers of small molecules on Ru, Rh, Ir and NiAl, derived from measurements (three are those of functionals that match molecular beams, one of them RPBE), the mean absolute error was 0.41 eV (46% of the mean size) in rev-vdW-DF2, 0.50 (55%) in r²SCAN+rVV10, 0.35 (39%) in optB88-vdW and 0.16 (18%) in RPBE. On average rev-vdW-DF2 put the 7 from the gas 0.56 eV (77%) too low, the 5 splittings on the surface 0.29 eV (31%) too low and the 3 recombinations 0.28 eV (22%) too high. In rev-vdW-DF2, 29 differences between them of over 0.2 eV (0.87 on average) were 58% off, and 86% had the right sign. So rev-vdW-DF2 missed our pass mark (0.2 eV and 25%, with differences under 50% off and 85% right in sign). RPBE met it. Trends between faces are barely tested. No measured case had a halogen, a precursor or a large ligand, or was on Mo or a silicide.", "Against 9 binding energies of H, O and small molecules on Ru, Rh and Ir, derived from measurements, the mean absolute error was 0.33 eV (29% of the mean size) in rev-vdW-DF2, 0.49 (43%) in r²SCAN+rVV10, 0.33 (29%) in optB88-vdW and 0.29 (25%) in RPBE. In rev-vdW-DF2, all of them were too strong. RPBE's error is mostly that of NH₃ and two alkanes, which it binds too weakly or not at all. In rev-vdW-DF2, 7 differences between them of over 0.2 eV (0.61 on average) were 25% off, and 100% had the right sign. So rev-vdW-DF2 missed our pass mark (0.2 eV and 25%, with differences under 50% off and 85% right in sign). Trends between faces are barely tested. No measured case had a halogen, a precursor or a large ligand, or was on Mo or a compound."], "this_network": {"fragments": 49, "steps": {"with a saddle": 93, "with no saddle on their lowest proposed path": 1, "with an estimated top": 3}, "layers": 10}, "how_steps_are_given": "Each functional's list is the reaction energy and the barrier (electronic, in eV), and log10 of the rate constant per second at 200, 300 and 400 °C. All are for the bare face, and count from reactants that lie apart, so crowding changes them. A rate is the constant times each reactant's coverage, and a landing's is for one site at its dose's pressure. The bonds and the prefactor are rev-vdW-DF2's, and the prefactor goes with the electronic barrier at 300 °C. The lists of fastest steps rank only scissions, chosen transfers and desorption, and not additions or most other reverse steps, which may be faster.", "cycle": {"simulation": "rev-vdW-DF2's at 150 °C", "outcome": "self-limited growth", "its last cycle's balance for each W atom, to two figures, without traces but with side reactions, which an endless supply of gas can make huge": "W(CH3)6(g) + 33 CH3OH(g) + 14 O2(g) → W(s) + 21 CO2(g) + 18 CO(g) + 75 H2(g)", "route": "One closed route along that cycle's net flows, for one unit of W. Others run beside it, so its net reaction needn't be the balance. On balance this route takes up no CH3OH.", "net": {"reaction": "W(CH3)6(g) + 6 O2(g) → W(s) + 6 CO2(g) + 9 H2(g)", "electronic energy, and free energy at 200, 300 and 400 °C with each gas at 1 bar, in eV": {"rev-vdW-DF2": [-24.44, -29.94, -30.81, -31.7], "r²SCAN+rVV10": [-23.36, -28.85, -29.73, -30.62], "optB88-vdW": [-24.39, -29.88, -30.75, -31.65], "RPBE": [-24.02, -29.52, -30.39, -31.28]}, "agreement": "The functionals agree on the sign at 300 °C, where they differ by up to 1.08 eV, or 4% of its mean size.", "by_other_methods": {"about": "Enthalpy at 298 K, partly from measurement. The gases and the solid's free atoms are in each method, in Gaussians, with rev-vdW-DF2's vibrations. The atoms condense by their elements' measured enthalpies of sublimation (CRC Handbook, 2000), and a compound forms from its elements in rev-vdW-DF2. It has no spin–orbit coupling, whose lowering of a heavy atom would put deposition further downhill. No rate or simulation uses it. Against the tabulated enthalpies of 12 reductions of gaseous halides and oxides by H₂, the mean absolute error was 0.46 eV (20% of the mean size) in ωB97M-V, 0.55 (23%) in ωB97M(2) and 0.35 (15%) in CCSD(T). So ωB97M-V missed our pass mark (0.5 eV and 15%). On the 26 reactions by which the slabs' methods were checked, the mean absolute error was 0.72 eV (21% of the mean size) in ωB97M-V, 0.85 (25%) in ωB97M(2) and 0.32 (9.4%) in CCSD(T). On the 3 that burn ligands, the mean absolute error was 1.68 eV (2.7% of the mean size) in ωB97M-V, 1.68 (2.7%) in ωB97M(2) and 0.32 (2.1%) in CCSD(T) (on the 1 that gave a value). No scored case had Rh or Ir.", "enthalpy_at_25_°C_eV": {"CCSD(T)": -26.93, "ωB97M-V": -26.46, "ωB97M(2)": -26.26}}}, "doses": [{"dose": "W(CH3)6", "sum": "W(CH3)6(g) → W(s) + 9 H2(g) + 3 C2*", "steps": [{"step": "W(CH3)6(g) → W(CH3)6*", "rev-vdW-DF2": [-0.84, 0.0, 3.7, 3.6, 3.6], "r²SCAN+rVV10": [-1.05, 0.0, 3.7, 3.6, 3.6], "optB88-vdW": [-0.88, 0.0, 3.7, 3.6, 3.6], "RPBE": [0.32, 0.32, -3.2, -2.5, -2.0]}, {"step": "W(CH3)6* → W(CH3)5* + CH3*", "rev-vdW-DF2": [-4.26, 0.04, 11.7, 11.7, 11.8], "r²SCAN+rVV10": [-4.71, 0.02, 12.0, 12.0, 12.0], "optB88-vdW": [-3.77, 0.09, 11.2, 11.3, 11.4], "RPBE": [-3.08, 0.17, 10.4, 10.6, 10.8], "bonds_at_the_saddle": "W–C 2.31 Å", "log10_prefactor": 12.1}, {"step": "W(CH3)5* → W(CH3)4* + CH3*", "note": "Its lowest proposed path had no saddle. Any further barrier is the height of a pose on that path over the lowest one.", "rev-vdW-DF2": [-0.69, 0.07, 12.4, 12.5, 12.6], "r²SCAN+rVV10": [-0.83, 0.05, 12.6, 12.6, 12.7], "optB88-vdW": [-0.68, 0.04, 12.6, 12.7, 12.7], "RPBE": [-0.68, 0.0, 13.0, 13.0, 13.0], "log10_prefactor": 13.1}, {"step": "W(CH3)4* → W(CH3)3* + CH3*", "rev-vdW-DF2": [-0.65, 0.05, 12.5, 12.6, 12.7], "r²SCAN+rVV10": [-0.73, 0.03, 12.7, 12.8, 12.8], "optB88-vdW": [-0.64, 0.06, 12.5, 12.5, 12.6], "RPBE": [-0.88, 0.04, 12.6, 12.7, 12.7], "bonds_at_the_saddle": "W–C 2.95 Å", "log10_prefactor": 13.0}, {"step": "W(CH3)3* → W(CH3)2* + CH3*", "rev-vdW-DF2": [-0.95, 0.19, 10.7, 11.0, 11.3], "r²SCAN+rVV10": [-1.1, 0.2, 10.6, 10.9, 11.2], "optB88-vdW": [-0.83, 0.18, 10.8, 11.1, 11.4], "RPBE": [-0.74, 0.22, 10.4, 10.8, 11.1], "bonds_at_the_saddle": "W–C 2.71 Å", "log10_prefactor": 12.7}, {"step": "W(CH3)2* → W(CH2)(CH3)* + H*", "rev-vdW-DF2": [-0.2, 0.4, 10.0, 10.6, 11.0], "r²SCAN+rVV10": [-0.32, 0.43, 9.7, 10.3, 10.8], "optB88-vdW": [-0.07, 0.43, 9.7, 10.3, 10.8], "RPBE": [-0.02, 0.44, 9.6, 10.2, 10.7], "bonds_at_the_saddle": "C–H 1.62 Å", "log10_prefactor": 14.1}, {"step": "W(CH2)(CH3)* → W(CH3)* + CH2*", "rev-vdW-DF2": [0.05, 0.59, 8.0, 9.2, 10.0], "r²SCAN+rVV10": [0.03, 0.58, 8.1, 9.3, 10.1], "optB88-vdW": [-0.04, 0.51, 8.9, 9.9, 10.6], "RPBE": [-0.25, 0.35, 10.6, 11.3, 11.8], "bonds_at_the_saddle": "W–C 2.98 Å", "log10_prefactor": 14.4}, {"step": "W(CH3)* → W* + CH3*", "rev-vdW-DF2": [-0.37, 0.3, 8.1, 8.6, 9.0], "r²SCAN+rVV10": [-0.42, 0.36, 7.4, 8.1, 8.5], "optB88-vdW": [-0.25, 0.35, 7.6, 8.2, 8.6], "RPBE": [-0.01, 0.62, 4.7, 5.8, 6.6], "bonds_at_the_saddle": "W–C 2.70 Å", "log10_prefactor": 11.3}, {"step": "CH3* → CH2* + H*", "times": "5", "rev-vdW-DF2": [-0.43, 0.58, 8.4, 9.3, 10.0], "r²SCAN+rVV10": [-0.52, 0.62, 8.0, 8.9, 9.6], "optB88-vdW": [-0.39, 0.6, 8.1, 9.1, 9.7], "RPBE": [-0.39, 0.62, 8.0, 9.0, 9.7], "bonds_at_the_saddle": "C–H 1.69 Å", "log10_prefactor": 14.4}, {"step": "CH2* → CH* + H*", "times": "6", "rev-vdW-DF2": [-0.88, 0.18, 11.9, 12.1, 12.2], "r²SCAN+rVV10": [-1.08, 0.09, 12.8, 12.9, 12.9], "optB88-vdW": [-0.86, 0.22, 11.4, 11.7, 11.9], "RPBE": [-0.92, 0.15, 12.2, 12.3, 12.5], "bonds_at_the_saddle": "C–H 1.46 Å", "log10_prefactor": 13.7}, {"step": "2 CH* → C2H2*", "times": "3", "rev-vdW-DF2": [0.2, 1.28, -1.0, 1.4, 3.1], "r²SCAN+rVV10": [0.34, 1.43, -2.7, 0.0, 1.9], "optB88-vdW": [0.21, 1.29, -1.2, 1.3, 3.0], "RPBE": [0.24, 1.33, -1.6, 0.9, 2.7], "bonds_at_the_saddle": "C–C 1.97 Å", "log10_prefactor": 12.6}, {"step": "C2H2* → CHC* + H*", "times": "3", "rev-vdW-DF2": [-0.01, 1.15, 2.6, 4.5, 5.9], "r²SCAN+rVV10": [-0.11, 1.22, 1.9, 3.9, 5.4], "optB88-vdW": [0.02, 1.18, 2.2, 4.2, 5.6], "RPBE": [0.02, 1.21, 1.9, 3.9, 5.4], "bonds_at_the_saddle": "C–H 1.66 Å", "log10_prefactor": 14.6}, {"step": "CHC* → C2* + H*", "times": "3", "rev-vdW-DF2": [-0.15, 1.0, 3.8, 5.5, 6.7], "r²SCAN+rVV10": [-0.28, 1.04, 3.5, 5.2, 6.4], "optB88-vdW": [-0.13, 1.04, 3.5, 5.2, 6.4], "RPBE": [-0.12, 1.08, 3.0, 4.9, 6.1], "bonds_at_the_saddle": "C–H 1.61 Å", "log10_prefactor": 14.3}, {"step": "2 H* → H2*", "times": "9", "rev-vdW-DF2": [1.03, 1.07, 2.5, 4.6, 6.0], "r²SCAN+rVV10": [1.21, 1.23, 0.6, 3.0, 4.8], "optB88-vdW": [1.0, 1.05, 2.8, 4.7, 6.1], "RPBE": [1.01, 1.06, 2.7, 4.7, 6.1], "bonds_at_the_saddle": "H–H 1.05 Å", "log10_prefactor": 14.0}, {"step": "H2* → H2(g)", "times": "9", "rev-vdW-DF2": [0.43, 0.43, 10.3, 11.0, 11.5], "r²SCAN+rVV10": [0.58, 0.58, 8.8, 9.7, 10.4], "optB88-vdW": [0.37, 0.37, 11.0, 11.5, 11.9], "RPBE": [0.25, 0.25, 12.2, 12.6, 12.8], "log10_prefactor": 14.8}, {"step": "W* → W(s)", "reaction_energy_eV": {"rev-vdW-DF2": -1.3, "r²SCAN+rVV10": -1.36, "optB88-vdW": -1.22, "RPBE": -1.2}}]}, {"dose": "O2", "sum": "6 O2(g) + 3 C2* → 6 CO2(g)", "steps": [{"step": "O2(g) → O2*", "times": "6", "rev-vdW-DF2": [-1.62, 0.0, 5.2, 5.1, 5.1], "r²SCAN+rVV10": [-1.41, 0.0, 5.2, 5.1, 5.1], "optB88-vdW": [-1.65, 0.0, 5.2, 5.1, 5.1], "RPBE": [-1.17, 0.0, 5.2, 5.1, 5.1]}, {"step": "O2* → 2 O*, with no saddle by assumption", "times": "6", "note": "Many starts of O2* fell apart as they relaxed on the learned potential PET-MAD, so the simulation lets it split and rejoin with no saddle, beside any path that has one. DFT didn't test that.", "reaction_energy_eV": {"rev-vdW-DF2": -6.97, "r²SCAN+rVV10": -7.58, "optB88-vdW": -6.98, "RPBE": -6.43}}, {"step": "C2* + O* → CCO*", "times": "3", "rev-vdW-DF2": [2.29, 2.89, -17.4, -12.1, -8.3], "r²SCAN+rVV10": [2.57, 3.2, -20.7, -14.8, -10.6], "optB88-vdW": [2.31, 2.9, -17.4, -12.1, -8.3], "RPBE": [2.12, 2.87, -17.2, -11.9, -8.1], "bonds_at_the_saddle": "C–O 1.58 Å", "log10_prefactor": 13.4}, {"step": "CCO* → CO* + C*", "times": "3", "rev-vdW-DF2": [-0.27, 0.83, 4.9, 6.5, 7.6], "r²SCAN+rVV10": [-0.43, 0.89, 4.3, 6.0, 7.1], "optB88-vdW": [-0.26, 0.77, 5.6, 7.0, 8.0], "RPBE": [-0.22, 0.62, 7.2, 8.3, 9.2], "bonds_at_the_saddle": "C–C 1.76 Å", "log10_prefactor": 13.8}, {"step": "C* + O* → CO*", "times": "3", "rev-vdW-DF2": [1.85, 2.49, -13.0, -8.4, -5.2], "r²SCAN+rVV10": [2.06, 2.76, -15.9, -10.8, -7.2], "optB88-vdW": [1.81, 2.45, -12.6, -8.0, -4.9], "RPBE": [1.53, 2.36, -11.6, -7.2, -4.2], "bonds_at_the_saddle": "C–O 1.88 Å", "log10_prefactor": 13.5}, {"step": "CO* + O* → CO2*", "times": "6", "rev-vdW-DF2": [1.52, 1.69, -5.3, -2.2, 0.0], "r²SCAN+rVV10": [1.7, 1.89, -7.4, -3.9, -1.4], "optB88-vdW": [1.53, 1.68, -5.2, -2.1, 0.1], "RPBE": [1.56, 1.71, -5.5, -2.4, -0.1], "bonds_at_the_saddle": "C–O 1.69 Å", "log10_prefactor": 12.7}, {"step": "CO2* → CO2(g)", "times": "6", "rev-vdW-DF2": [1.63, 1.63, -0.7, 2.3, 4.4], "r²SCAN+rVV10": [1.89, 1.89, -3.5, 0.0, 2.4], "optB88-vdW": [1.58, 1.58, -0.2, 2.7, 4.7], "RPBE": [0.7, 0.7, 9.2, 10.4, 11.3], "log10_prefactor": 16.6}]}]}, "competing_reactions": {"fastest_steps_of_each_reactant_and_ligand": {"W(CH3)6*": [{"step": "W(CH3)6* → W(CH3)5* + CH3*", "values": "as above"}, {"step": "W(CH3)6* → W(CH2)(CH3)5* + H*", "rev-vdW-DF2": [-3.23, 0.41, 9.3, 9.9, 10.2], "r²SCAN+rVV10": [-3.65, 0.43, 9.1, 9.7, 10.1], "optB88-vdW": [-2.73, 0.47, 8.7, 9.3, 9.8], "RPBE": [-1.92, 0.58, 7.5, 8.3, 9.0], "bonds_at_the_saddle": "C–H 1.49 Å", "log10_prefactor": 13.5}, {"step": "W(CH3)6* + H* → W(CH3)5* + CH4*", "note": "Its top isn't a converged saddle, but is held where a learned potential's was. In DFT further bonds parted beyond its top.", "rev-vdW-DF2": [-3.4, 0.3, 9.3, 9.8, 10.2], "r²SCAN+rVV10": [-3.56, 0.31, 9.2, 9.7, 10.1], "optB88-vdW": [-3.08, 0.32, 9.1, 9.7, 10.1], "RPBE": [-2.66, 0.39, 8.3, 9.0, 9.5], "log10_prefactor": 12.5}, {"step": "W(CH3)6* → W(CH3)6(g)", "rev-vdW-DF2": [0.84, 0.84, 7.5, 9.0, 10.0], "r²SCAN+rVV10": [1.05, 1.05, 5.2, 7.1, 8.4], "optB88-vdW": [0.88, 0.88, 7.1, 8.7, 9.7], "RPBE": [-0.32, 0.0, 13.0, 13.1, 13.1], "log10_prefactor": 16.4}], "O2*": [{"step": "O2* → 2 O*, with no saddle by assumption", "values": "as above"}, {"step": "O2* → 2 O*", "rev-vdW-DF2": [-6.97, 0.11, 11.4, 11.6, 11.7], "r²SCAN+rVV10": [-7.58, 0.09, 11.6, 11.8, 11.9], "optB88-vdW": [-6.98, 0.1, 11.5, 11.6, 11.8], "RPBE": [-6.43, 0.18, 10.6, 10.9, 11.2], "bonds_at_the_saddle": "O–O 1.30 Å", "log10_prefactor": 12.5}, {"step": "O2* → O2(g)", "rev-vdW-DF2": [1.62, 1.62, -0.9, 2.0, 4.0], "r²SCAN+rVV10": [1.41, 1.41, 1.3, 3.8, 5.5], "optB88-vdW": [1.65, 1.65, -1.2, 1.7, 3.7], "RPBE": [1.17, 1.17, 3.9, 5.9, 7.3], "log10_prefactor": 16.2}], "CH3OH*": [{"step": "CH3OH* → CH3O* + H*", "rev-vdW-DF2": [-1.48, 0.32, 10.9, 11.2, 11.4], "r²SCAN+rVV10": [-1.67, 0.31, 10.9, 11.2, 11.4], "optB88-vdW": [-1.46, 0.37, 10.3, 10.7, 11.0], "RPBE": [-1.22, 0.47, 9.3, 9.9, 10.3], "bonds_at_the_saddle": "O–H 1.19 Å", "log10_prefactor": 14.0}, {"step": "CH3OH* → CH3OH(g)", "rev-vdW-DF2": [0.9, 0.9, 7.2, 8.7, 9.7], "r²SCAN+rVV10": [1.05, 1.05, 5.6, 7.4, 8.6], "optB88-vdW": [0.92, 0.92, 7.0, 8.5, 9.6], "RPBE": [0.32, 0.32, 13.0, 13.1, 13.1], "log10_prefactor": 16.6}, {"step": "CH3OH* → CH2OH* + H*", "rev-vdW-DF2": [-0.6, 0.72, 5.8, 6.8, 7.6], "r²SCAN+rVV10": [-0.8, 0.72, 5.8, 6.9, 7.6], "optB88-vdW": [-0.48, 0.82, 4.7, 6.0, 6.9], "RPBE": [-0.35, 0.91, 3.8, 5.2, 6.2], "bonds_at_the_saddle": "C–H 1.46 Å", "log10_prefactor": 13.2}], "CH3*": [{"step": "CH3* → CH2* + H*", "values": "as above"}, {"step": "CH3* + O* → CH2* + OH*", "rev-vdW-DF2": [0.86, 1.4, -0.7, 1.7, 3.4], "r²SCAN+rVV10": [0.89, 1.47, -1.5, 1.0, 2.8], "optB88-vdW": [0.88, 1.46, -1.4, 1.1, 2.9], "RPBE": [0.9, 1.45, -1.3, 1.2, 3.0], "bonds_at_the_saddle": "C–H 1.59 Å, H–O 1.21 Å", "log10_prefactor": 14.0}, {"step": "CH3* → CH3(g)", "rev-vdW-DF2": [2.71, 2.71, -11.5, -6.5, -3.1], "r²SCAN+rVV10": [2.76, 2.76, -11.9, -6.9, -3.4], "optB88-vdW": [2.58, 2.58, -10.0, -5.3, -2.1], "RPBE": [2.09, 2.09, -4.8, -1.1, 1.5], "log10_prefactor": 17.3}]}, "the_precursor_alone": {"about": "One dose and purge of the precursor on the clean face at 400 °C, in rev-vdW-DF2's simulation.", "gases_given_off_less_taken_up_per_nm2": {"H2(g)": 21, "W(CH3)6(g)": -2.3, "CH4(g)": 0.006}, "left_on_each_nm2": {"C2*": 7.0}, "one_of_its_routes": "W(CH3)6(g) → W(s) + 9 H2(g) + 3 C2*", "steps": [{"step": "W(CH3)6(g) → W(CH3)6*", "values": "as above"}, {"step": "W(CH3)6* → W(CH3)5* + CH3*", "values": "as above"}, {"step": "W(CH3)5* → W(CH3)4* + CH3*", "values": "as above"}, {"step": "W(CH3)4* → W(CH3)3* + CH3*", "values": "as above"}, {"step": "W(CH3)3* → W(CH3)2* + CH3*", "values": "as above"}, {"step": "W(CH3)2* → W(CH2)(CH3)* + H*", "values": "as above"}, {"step": "W(CH2)(CH3)* → W(CH3)* + CH2*", "values": "as above"}, {"step": "W(CH3)* → W(CH2)* + H*", "rev-vdW-DF2": [-0.41, 0.39, 8.5, 9.0, 9.4], "r²SCAN+rVV10": [-0.53, 0.47, 7.7, 8.3, 8.8], "optB88-vdW": [-0.24, 0.49, 7.5, 8.1, 8.6], "RPBE": [0.02, 0.7, 5.2, 6.3, 7.1], "bonds_at_the_saddle": "C–H 1.56 Å", "log10_prefactor": 12.5}, {"step": "W(CH2)* → W* + CH2*", "rev-vdW-DF2": [-0.39, 0.22, 10.5, 10.8, 11.1], "r²SCAN+rVV10": [-0.41, 0.2, 10.6, 11.0, 11.2], "optB88-vdW": [-0.41, 0.21, 10.5, 10.9, 11.2], "RPBE": [-0.43, 0.22, 10.4, 10.8, 11.1], "bonds_at_the_saddle": "W–C 3.13 Å", "log10_prefactor": 12.8}, {"step": "CH3* → CH2* + H*", "times": "4", "values": "as above"}, {"step": "CH2* → CH* + H*", "times": "6", "values": "as above"}, {"step": "CH* → C* + H*", "times": "6", "rev-vdW-DF2": [0.11, 1.28, 0.6, 2.8, 4.4], "r²SCAN+rVV10": [0.01, 1.27, 0.7, 2.9, 4.4], "optB88-vdW": [0.17, 1.33, 0.1, 2.3, 4.0], "RPBE": [0.25, 1.32, 0.2, 2.5, 4.1], "bonds_at_the_saddle": "C–H 1.58 Å", "log10_prefactor": 14.1}, {"step": "2 C* → C2*", "times": "3", "rev-vdW-DF2": [-0.17, 1.71, -4.8, -1.7, 0.5], "r²SCAN+rVV10": [-0.07, 1.87, -6.5, -3.1, -0.7], "optB88-vdW": [-0.24, 1.65, -4.1, -1.1, 1.0], "RPBE": [-0.37, 1.5, -2.5, 0.2, 2.2], "bonds_at_the_saddle": "C–C 2.04 Å", "log10_prefactor": 13.4}, {"step": "2 H* → H2*", "times": "9", "values": "as above"}, {"step": "H2* → H2(g)", "times": "9", "values": "as above"}, {"step": "W* → W(s)", "values": "as above"}]}, "by_thermodynamics": {"about": "Each reactant's most favourable overall reaction by itself or with the film, whatever its rate, among the calculated solids and this network's gases, by rev-vdW-DF2's free energy at 300 °C.", "W(CH3)6": {"reaction": "5 W(s) + W(CH3)6(g) → 6 WC(s) + 9 H2(g)", "electronic energy, and free energy at 200, 300 and 400 °C with each gas at 1 bar, in eV": {"rev-vdW-DF2": [-3.92, -9.65, -10.49, -11.33], "r²SCAN+rVV10": [-2.99, -8.71, -9.55, -10.39], "optB88-vdW": [-3.48, -9.2, -10.04, -10.88], "RPBE": [-1.57, -7.3, -8.13, -8.98]}, "agreement": "The functionals agree on the sign at 300 °C, where they differ by up to 2.36 eV, or 25% of its mean size."}, "O2": {"reaction": "0.7234 W(s) + O2(g) → 0.04255 W17O47(s)", "electronic energy, and free energy at 200, 300 and 400 °C with each gas at 1 bar, in eV": {"rev-vdW-DF2": [-6.19, -5.28, -5.1, -4.92], "r²SCAN+rVV10": [-6.32, -5.42, -5.24, -5.06], "optB88-vdW": [-6.47, -5.56, -5.38, -5.2], "RPBE": [-5.42, -4.51, -4.33, -4.15]}, "agreement": "The functionals agree on the sign at 300 °C, where they differ by up to 1.05 eV, or 21% of its mean size."}, "CH3OH": {"reaction": "1.362 W(s) + CH3OH(g) → 0.02128 W17O47(s) + WC(s) + 2 H2(g)", "electronic energy, and free energy at 200, 300 and 400 °C with each gas at 1 bar, in eV": {"rev-vdW-DF2": [-1.29, -1.99, -2.04, -2.11], "r²SCAN+rVV10": [-1.2, -1.9, -1.96, -2.02], "optB88-vdW": [-1.41, -2.11, -2.16, -2.23], "RPBE": [-0.6, -1.29, -1.35, -1.41]}, "agreement": "The functionals agree on the sign at 300 °C, where they differ by up to 0.81 eV, or 43% of its mean size."}}, "decomposition_in_the_gas": {"method": "Single points in Gaussian bases in our DFT code, on PBE0-D3(BJ) structures, for the single steps that a search with the learned potential OrbMol-v2 found likeliest. Saddles have transition-state theory's rates, and bonds that break without one a ceiling, from rejoining at every collision. The rates are for 10 Pa of the vapour in 100 Pa of N2, and are forward ones alone, so less is lost where the products rejoin. Surfaces, chains and routes of several steps aren't counted, and can be far faster. Against 5 measured rates of silanes' and aluminium alkyls' eliminations at high pressure, the rates were off by a mean factor of 18.1 in ωB97M-V, 19.8 in PBE0-D3(BJ) and 86.0 in r²SCAN-D4. As free-energy barriers, in ωB97M-V, 8 differences between them of over 0.2 eV (0.68 on average) were 29% off, and 100% had the right sign. So ωB97M-V missed our pass mark (tenfold, with differences under 50% off and 85% right in sign). No transition metal's rate was checked, nor the slowing at low pressure. These rates aren't in the simulation.", "W(CH3)6": {"fastest_at_400_°C": "W(CH3)6 → W(CH3)5 + CH3", "log10 of a ceiling on the calculated channels' forward rate per second at 200, 300 and 400 °C": {"ωB97M-V": [3.1, 5.5, 6.3], "PBE0-D3(BJ)": [3.7, 5.7, 6.4], "r²SCAN-D4": [4.3, 5.9, 6.5], "ωB97M(2)": [1.8, 4.8, 6.1], "CCSD(T)": [2.6, 5.3, 6.2]}}, "O2": {"fastest_at_400_°C": "O2 → 2 O", "log10 of a ceiling on the calculated channels' forward rate per second at 200, 300 and 400 °C": {"ωB97M-V": [-48.3, -38.7, -32.0], "PBE0-D3(BJ)": [-49.1, -39.4, -32.5], "r²SCAN-D4": [-51.4, -41.2, -34.1], "ωB97M(2)": [-47.9, -38.4, -31.7], "CCSD(T)": [-45.8, -36.6, -30.2]}}, "CH3OH": {"fastest_at_400_°C": "CH3OH → CH3 + OH", "log10 of a ceiling on the calculated channels' forward rate per second at 200, 300 and 400 °C": {"ωB97M-V": [-27.2, -20.1, -15.0], "PBE0-D3(BJ)": [-26.3, -19.3, -14.4], "r²SCAN-D4": [-24.5, -17.9, -13.2], "ωB97M(2)": [-27.5, -20.3, -15.2], "CCSD(T)": [-26.8, -19.7, -14.8]}}}}, "simulated_growth": {"about": "Simulated every 25 °C. Growth is the metal's atoms a nm² in the last cycle, and counts from 0.15. It's unlimited, as in chemical vapour deposition, if it's over 30 or if a dose of the precursor by itself still deposits over a quarter as much after 200 to 1,900 s of it, on the shared steps, which lack any traps or routes that this cycle's add. That deposit may then still be changing, by tenfold or more. What one reactant deposits otherwise is named at about that share, and etching is a net loss of the metal. Such rates assume an endless supply of gas. Self-limited growth needn't be saturated, since the cycle may clear the residues that stop a reactant by itself. A window is where growth is self-limited, the metal's share of the deposit is within 9 at.% of the film's, the precursor doesn't go on depositing with its residues, and no foreign solid is named. One is named only if it's favoured at the end of every dose (in unlimited growth, of the precursor's), among the elements and the incomplete set of compounds, nearly all binary, that were calculated. The face also has to hold over one atom a nm² of each of its foreign elements, even if only in whole ligands, so a solid may be favoured within a window too. Of several, the one that gains most for each of its atoms is named, though another may be more stable. All four functionals put every checked deposition from a halide, a carbonyl or RuO4 too far uphill, by about half of its enthalpy's mean size, so a lack of growth, or etching, may be false even where they agree.", "doubt": "The precursor's carbon has no sink in the model's main runs, so any that stays shuts the face, and limits the growth by assumption. A lack of deposition by the precursor alone, or a window's upper end, is therefore no sign that it's stable. In the other limit, if its carbon can also become graphite with no barrier, which may be too easy, the precursor alone first goes on depositing at 100 °C in rev-vdW-DF2. Only bare C atoms and chains become graphite, so any other fragments can jam the face, and delay that by over 100 K. Near or below the simulated amounts of O*, DFT's layers rebuild the face or react, so their saturation is unsure, and a real face may go on reacting. Whether rev-vdW-DF2 has a window rests on which adsorbates are assumed to crowd each other.", "rev-vdW-DF2": {"outcomes": {"50 to 75 °C": "no growth of W, with solid W17O47 favoured", "100 to 200 °C": "self-limited growth", "225 to 450 °C": "no growth of W", "475 to 650 °C": "self-limited growth"}, "°C": [100, 150, 200, 250, 300, 350, 400], "W in a cycle": [0.95, 0.94, 0.53, 0.012, 0.01, 0.007, 0.018], "W from the precursor alone, with no sink for its carbon": [0, 0, 0, 0, 0, 0, 0], "W from the precursor alone, if its residues can form solids, and its carbon graphite, with no barrier": [0.99, 6.3, 6.4, 5.9, 5.5, 5.4, 5.5], "C left in broken ligands by its first dose": [14, 14, 13, 13, 14, 14, 14], "at_75_°C_where_the_cycles_give_no_growth": {"left_on_each_nm2": {"O*": 14, "H*": 12, "CHCO*": 5.5, "CO*": 0.94}, "most_limiting_step": "CO2* → CO2(g), in the dose and purge of CH3OH. Its barrier on the bare face is 1.63 eV. Made ten times faster both ways, it raises the growth a few cycles later from 0.059 to 0.21, the most of 24 tried that pile up no residue. Over the last 20 of 200 more cycles the mean growth is 0.22 with that haste, and 0.059 without."}}, "r²SCAN+rVV10": {"outcomes": {"50 °C": "self-limited growth, with solid W17O47 favoured", "75 to 100 °C": "no growth of W, with solid W17O47 favoured", "125 to 150 °C": "self-limited growth, with solid WO2 favoured", "175 to 250 °C": "self-limited growth", "275 to 300 °C": "no growth of W", "325 to 350 °C": "no growth of W, with solid WO2 favoured", "375 to 525 °C": "no growth of W", "550 to 650 °C": "self-limited growth"}, "°C": [100, 150, 200, 250, 300, 350, 400], "W in a cycle": [0.022, 1.1, 1.0, 0.55, 0.0077, 0, 0], "W from the precursor alone, with no sink for its carbon": [0, 0, 0, 0, 0, 0, 0], "W from the precursor alone, if its residues can form solids, and its carbon graphite, with no barrier": [0.026, 2.0, 8.6, 8.2, 7.7, 7.4, 7.4], "C left in broken ligands by its first dose": [14, 14, 14, 14, 14, 14, 14]}, "optB88-vdW": {"outcomes": {"50 to 200 °C": "self-limited growth, with solid W17O47 favoured", "225 to 250 °C": "no growth of W, with solid W17O47 favoured", "275 to 425 °C": "no growth of W", "450 to 650 °C": "self-limited growth"}, "°C": [100, 150, 200, 250, 300, 350, 400], "W in a cycle": [0.75, 1.0, 0.29, 0.037, 0.017, 0.01, 0.052], "W from the precursor alone, with no sink for its carbon": [0, 0, 0, 0, 0, 0, 0], "W from the precursor alone, if its residues can form solids, and its carbon graphite, with no barrier": [0.73, 4.9, 5.8, 5.2, 4.7, 4.4, 4.3], "C left in broken ligands by its first dose": [13, 14, 13, 13, 14, 14, 14]}, "RPBE": {"outcomes": {"50 to 150 °C": "no growth of W, with solid W17O47 favoured", "175 to 650 °C": "no growth of W"}, "°C": [100, 150, 200, 250, 300, 350, 400], "W in a cycle": [0, 0, 0, 0, 0, 0, 0], "W from the precursor alone, with no sink for its carbon": [0, 0, 0, 0, 0, 0, 0], "W from the precursor alone, if its residues can form solids, and its carbon graphite, with no barrier": [0, 0, 0, 0, 0, 0, 0], "C left in broken ligands by its first dose": [0, 0, 0, 0, 0, 0, 0.0089], "at_400_°C_where_the_cycles_give_no_growth": {"left_on_each_nm2": {"O*": 14, "C2*": 3.2, "C*": 0.32}, "most_limiting_step": "W(CH3)6* → W(CH3)5* + CH3*, in the dose and purge of W(CH3)6. Its barrier on the bare face is 0.17 eV. Made ten times faster both ways, it raises the growth a few cycles later from 0.00064 to 0.006, the most of 37 tried that pile up no residue. Over the last 20 of 200 more cycles the mean growth is 0.006 with that haste, and 0.00064 without."}}, "rev-vdW-DF2, if every adsorbate crowds every other": {"50 to 150 °C": "no growth of W, with solid W17O47 favoured", "175 °C": "no growth of W, with solid C favoured", "200 to 650 °C": "no growth of W, with solid W17O47 favoured"}}, "one_simulated_cycle": {"about": "Cycle 3 of rev-vdW-DF2's simulation at 150 °C, on each nm². Only the largest amounts are given.", "doses": [{"dose": "W(CH3)6", "gases_given_off_less_taken_up": {"H2(g)": 7.2, "CO(g)": 4.2, "W(CH3)6(g)": -0.94, "CO2(g)": 0.037}, "left_after_its_purge": {"O*": 14, "H*": 9.9, "CHCO*": 3.4, "C2*": 1.6, "CCO*": 0.67, "C*": 0.58}}, {"dose": "O2", "gases_given_off_less_taken_up": {"O2(g)": -13, "CO2(g)": 6.9, "H2(g)": 3.0}, "left_after_its_purge": {"O*": 20, "H*": 7.5, "CO2*": 5.3}}, {"dose": "CH3OH", "gases_given_off_less_taken_up": {"H2(g)": 60, "CH3OH(g)": -31, "CO2(g)": 13, "CO(g)": 13}, "left_after_its_purge": {"O*": 14, "H*": 9.1, "CO*": 6.8, "CHCO*": 1.7, "CCO*": 0.23, "C*": 0.16}}]}, "simulated_window_up_to_400_°C": {"rev-vdW-DF2": "100 to 200 °C", "r²SCAN+rVV10": "175 to 250 °C", "optB88-vdW": "none", "RPBE": "none", "agreement": "The functionals disagree on whether there is one.", "rev-vdW-DF2, if every adsorbate crowds every other": "none", "what the precursor's own deposition leaves of each window if its carbon can also become graphite with no barrier": {"rev-vdW-DF2": "none", "r²SCAN+rVV10": "none"}, "caveat": "Within rev-vdW-DF2's window, a long dose of the precursor by itself favours solid C. It might go on decomposing on that solid, which the model can't show, so a real window may end far lower.", "solids_within_a_cycle": "At 150 °C rev-vdW-DF2 favours solid C after W(CH3)6, by 0.59 eV an atom; and W17O47 after O2, by 1.88 eV an atom; and WC after CH3OH, by 0.29 eV an atom. The model keeps such atoms on top, for another dose to remove, so a real film may be less pure, or that solid.", "self-limited growth, without the window's other conditions": {"rev-vdW-DF2": "100 to 200 °C", "r²SCAN+rVV10": "50 and 125 to 250 °C", "optB88-vdW": "50 to 200 °C", "RPBE": "none"}}}